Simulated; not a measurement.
{"property": "core-level binding energies and their shifts (XPS)", "surface": "bare cubic TaN(100), distorted", "species": "SiH3(NiPr2) ((diisopropylamino)silane), after a reaction on the surface. It is split into C6H16NSi (bonded to the surface's N and Ta) and H (bonded to the surface's Ta). Within the adsorbate 1 Si–H bond opened. Within the slab 1 Ta–N bond opened.", "series": ["Core levels of the products of the adsorption of the monoaminosilanes on bare cubic TaN(100), distorted, changing the amino group"], "slab": "The slab was cut from the bulk crystal, with 3 atomic layers. The lowest is held at the bulk's places. The best arrangements from annealing with the learned potential PET-MAD-S were at most 0.01 eV lower in DFT. Here its cell has 48 Ta, 49 N, Si, 17 H and 6 C in all, on 1.54 nm², which makes 0.65 of the added species per nm². Real cubic TaN has vacancies. This perfect, thin slab distorts, which lifts one top N in four and lowers the energy by about 0.17 eV for each top Ta. That pattern is this cell's, not a measured one, and an adsorbate can change it. The clean face is metastable, as a rearranged form of a slab of 64 atoms lies about 0.9 eV lower in r²SCAN+rVV10.", "definition": "A binding energy is the energy that takes one electron out of that atom's core shell, with the other electrons relaxed and the nuclei held, as in the main line of an X-ray photoelectron spectrum (XPS). It counts from the Fermi level. For a shift from a gas, the clean face's work function is added. A shift is this line less the other, so that a positive one is a higher binding energy. Its initial-state part is the change in the depth of the shell's Kohn–Sham level without a hole, and its final-state part is the rest, which is negative where the hole is better screened. Satellites, multiplets and vibrations are left out.", "method": "Plane-wave PAW DFT in VASP 6.6.1, in r²SCAN, RPBE and PBEsol, all on that one structure, with a cutoff of 450 eV, real-space projectors, Gaussian smearing of 0.15 eV, a Γ-centred 3×3 mesh, and the Coulomb kernel cut off across the vacuum. The PAW files are Ta_pv, N_GW, Si_GW, H and C. Each energy is the difference of two self-consistent total energies, with and without the hole (ΔSCF). The hole is spherical and has no spin, and the rest of the core is frozen. The runs have no spin. The electron goes to the Fermi level. Our own classical correction, for a charge and its mirror image with the calculated dipole, takes out the repulsion of the hole's periodic images. Charges are Bader's, from critic2, and count the hole's own. They're only a rough guide to a shift, since a hole makes its atom's basin swell, and the border between two atoms of one element moves easily. So a species' gain of Bader electrons overstates what the hole draws from the slab, most of all where its atom is bonded to the surface. A bond here is a distance within about 0.4 Å of the sum of two covalent radii. For H that is 0.3 Å, but one of the species' that bridges to the surface stays bonded until it's about a fifth further off than in the free molecule.", "scale": "The calculation gives only differences, so each functional is made to match one measured line of each element, which no shift depends on: Si 2p3/2 at 107.1 eV in SiH4 gas (our estimate from the 107.3 eV that Ozaki et al., 2016 give for Si 2p, which we take for the doublet's centre); N 1s at 405.52 eV in NH3 gas (as given by Jana and Herbert, 2023); C 1s at 290.84 eV in CH4 gas (as given by Wang and Chong, 2025); Ta 4f7/2 at 21.6 eV from the Fermi level in tantalum (as given by the X-Ray Data Booklet).", "known_errors": "Our lab check was on faces of metals, clean and with atoms or small molecules. r²SCAN missed 19 measured shifts of the substrate's own top atoms by 0.07 eV on average, or 20% of their mean size (RPBE by 0.06 eV and PBEsol by 0.06 eV), and by 0.1 at most, and had the right sign in 15 of the 15 of 0.2 eV or more. It missed 34 binding energies by 0.20 eV on average, or 0.05% (RPBE by 0.26 eV and PBEsol by 0.27 eV), and by 0.7 at most. In a change of those from one species or surface to another it missed by 0.29 eV, or 23% of the changes' mean size. That met our own marks. It had no case like this one, with such a species on this sort of substrate, so these values' errors may be larger. The scale of Ta is set in a metallic crystal, and carries over to other materials less well. On such scales r²SCAN's binding energies of gases were off from measurements by -0.1 to +0.1 eV for Sn, -1.2 to -0.3 eV for Ti, -1.1 to -0.3 eV for Cr, +0.3 to +0.4 eV for Fe and +0.2 to +0.9 eV for Co (at most 0.3%), and no other element was tested. A distance between such a line and another element's has that error too, and shifts between like compounds should be surer. On the molecules by which we chose the PAW files, r²SCAN's shifts differed on average from those of all-electron PySCF, whose whole core relaxes, by 0.18 eV for Si (7%; 6 molecules; 0.11 eV in the final-state part alone), 0.04 eV for N (1%; 8 molecules; 0.02 eV in the final-state part alone), 0.05 eV for C (1%; 10 molecules; 0.03 eV in the final-state part alone) and 0.19 eV for Ta (6%; 3 molecules; 0.07 eV in the final-state part alone). In tests on Al, Cu or Ru, a line moved by 0.02 eV on average and 0.07 at most with the holes twice as far apart, at the same coverage (6 holes, in PBEsol); by 0.01 eV on average and 0.02 at most with a finer k-mesh (6 holes, in PBEsol); by 0.04 eV on average and 0.14 at most with a cutoff of 600 eV and exact projectors (6 holes, in r²SCAN). At the top of a tall species the holes' distance moved one by 0.11 eV. No thicker slab of a metal was tested. No shift of a surface species from a free molecule was checked against measurements, and such a one also has the error of the face's vacuum level. The lines are for this coverage, and include the field of the species in the other cells. In three PBEsol tests outside metals, a quarter of the coverage moved a line by 0.14 to 0.37 eV, or 14 to 27% of the species' change to the vacuum level. A line also depends on its structure: bonds 0.02 Å shorter moved one molecule's Hf 4f by 0.22 eV.", "substrate": {"about": "Its own lines are of a hole in a supercell of 128 atoms of the bulk crystal, at the slab's calculated lattice. The scales' crystals have lattices of their own, so even a pure metal's line can differ a little from the one that sets its scale.", "doubt": "Ta's levels in the clean slab's middle lie 0.8 eV higher than the bulk's, from the Fermi level in r²SCAN. So the slab is probably too thin, or too distorted, and its lines and shifts may be off by as much.", "binding_energy_eV": {"Ta 4f7/2": {"r²SCAN": 24.02, "RPBE": 23.92, "PBEsol": 23.89}, "N 1s": {"r²SCAN": 398.42, "RPBE": 398.45, "PBEsol": 398.64}}, "clean_face's_work_function_eV": {"r²SCAN": 3.28, "RPBE": 3.18, "PBEsol": 3.49}, "work_function_with_the_species_in_r²SCAN_eV": 3.1}, "lines": [{"line": "Si 2p3/2", "atom": "Si1", "which_is": "Si in C6H16NSi, bonded to 2 H and N, and to N and 3 Ta of the surface", "atoms_like_it_with_itself": 1, "bond_lengths_ang": {"H": [1.48, 1.79], "N": [1.9], "surface N": [1.72], "surface Ta": [2.57, 2.73, 2.87]}, "height_over_the_clean_face's_outermost_heavy_atom_ang": 1.5, "binding_energy_eV": {"r²SCAN": 100.65, "RPBE": 100.61, "PBEsol": 100.59}, "shifts": [{"from": "free SiH3(NiPr2)'s Si bonded to 3 H and N", "eV": {"r²SCAN": -2.48, "RPBE": -2.56, "PBEsol": -2.31}, "initial-state_part_in_r²SCAN_eV": 0.29, "final-state_part_in_r²SCAN_eV": -2.77}], "in_r²SCAN": {"bader_charge_without_and_with_the_hole_e": [2.18, 1.52], "species'_gain_of_bader_electrons_with_the_hole": 1.03, "correction_for_the_hole's_images_already_included_eV": -0.01}}, {"line": "N 1s", "atom": "N2", "which_is": "N in C6H16NSi, bonded to 2 C and Si, and to Ta of the surface", "atoms_like_it_with_itself": 1, "bond_lengths_ang": {"C": [1.51, 1.52], "Si": [1.9], "surface Ta": [2.36]}, "height_over_the_clean_face's_outermost_heavy_atom_ang": 1.9, "binding_energy_eV": {"r²SCAN": 399.1, "RPBE": 399.1, "PBEsol": 399.18}, "shifts": [{"from": "the substrate's own line", "eV": {"r²SCAN": 0.68, "RPBE": 0.65, "PBEsol": 0.55}, "initial-state_part_in_r²SCAN_eV": -0.48, "final-state_part_in_r²SCAN_eV": 1.16}, {"from": "free SiH3(NiPr2)'s N bonded to 2 C and Si", "eV": {"r²SCAN": -1.25, "RPBE": -1.31, "PBEsol": -1.14}, "initial-state_part_in_r²SCAN_eV": 1.1, "final-state_part_in_r²SCAN_eV": -2.35}], "in_r²SCAN": {"bader_charge_without_and_with_the_hole_e": [-1.38, -1.25], "species'_gain_of_bader_electrons_with_the_hole": 0.53, "correction_for_the_hole's_images_already_included_eV": -0.04}}, {"line": "C 1s", "atom": "C3", "which_is": "C in C6H16NSi, bonded to H, N and 2 C", "atoms_like_it_with_itself": 2, "bond_lengths_ang": {"H": [1.09], "N": [1.51], "C": [1.52, 1.53]}, "height_over_the_clean_face's_outermost_heavy_atom_ang": 2.4, "binding_energy_eV": {"r²SCAN": 286.38, "RPBE": 286.32, "PBEsol": 286.29}, "shifts": [{"from": "free SiH3(NiPr2)'s C bonded to H, N and 2 C", "eV": {"r²SCAN": -1.7, "RPBE": -1.78, "PBEsol": -1.65}, "initial-state_part_in_r²SCAN_eV": 0.25, "final-state_part_in_r²SCAN_eV": -1.95}], "in_r²SCAN": {"bader_charge_without_and_with_the_hole_e": [0.27, -0.74], "species'_gain_of_bader_electrons_with_the_hole": 0.45, "range_of_the_like_atoms'_initial-state_shifts_from_this_one_eV": [0.0, 0.11], "correction_for_the_hole's_images_already_included_eV": -0.05}}, {"line": "C 1s", "atom": "C4", "which_is": "C in C6H16NSi, bonded to 3 H and C", "atoms_like_it_with_itself": 4, "bond_lengths_ang": {"H": [1.09, 1.09, 1.09], "C": [1.53]}, "height_over_the_clean_face's_outermost_heavy_atom_ang": 3.7, "doubt": "With a hole in every cell the work function is under 2 eV, so the species probably draws too many electrons. In one such test, putting the holes twice as far apart cut those by 30%, and the line by 0.11 eV.", "binding_energy_eV": {"r²SCAN": 285.81, "RPBE": 285.78, "PBEsol": 285.67}, "shifts": [{"from": "free SiH3(NiPr2)'s C bonded to 3 H and C", "eV": {"r²SCAN": -1.22, "RPBE": -1.3, "PBEsol": -1.17}, "initial-state_part_in_r²SCAN_eV": 0.31, "final-state_part_in_r²SCAN_eV": -1.53}], "in_r²SCAN": {"bader_charge_without_and_with_the_hole_e": [-0.01, -1.09], "species'_gain_of_bader_electrons_with_the_hole": 0.48, "range_of_the_like_atoms'_initial-state_shifts_from_this_one_eV": [-0.22, 0.46], "correction_for_the_hole's_images_already_included_eV": -0.12}}, {"line": "Ta 4f7/2", "atom": "Ta5", "which_is": "surface Ta bonded to H and 5 N, and to Si of the species", "atoms_like_it_with_itself": 1, "bond_lengths_ang": {"H": [1.78], "N": [2.26, 2.29, 2.38, 2.45, 2.47], "species Si": [2.87]}, "height_over_the_clean_face's_outermost_heavy_atom_ang": -0.4, "binding_energy_eV": {"r²SCAN": 23.7, "RPBE": 23.54, "PBEsol": 23.47}, "shifts": [{"from": "the substrate's own line", "eV": {"r²SCAN": -0.32, "RPBE": -0.38, "PBEsol": -0.42}, "initial-state_part_in_r²SCAN_eV": -0.5, "final-state_part_in_r²SCAN_eV": 0.18}], "in_r²SCAN": {"bader_charge_without_and_with_the_hole_e": [1.69, 1.12], "correction_for_the_hole's_images_already_included_eV": 0.0}}, {"line": "N 1s", "atom": "N6", "which_is": "surface N bonded to 3 Ta, and to Si of the species", "atoms_like_it_with_itself": 1, "bond_lengths_ang": {"Ta": [1.89, 2.47, 2.49], "species Si": [1.72]}, "height_over_the_clean_face's_outermost_heavy_atom_ang": 0.8, "binding_energy_eV": {"r²SCAN": 396.7, "RPBE": 396.74, "PBEsol": 396.95}, "shifts": [{"from": "the substrate's own line", "eV": {"r²SCAN": -1.73, "RPBE": -1.71, "PBEsol": -1.69}, "initial-state_part_in_r²SCAN_eV": -1.87, "final-state_part_in_r²SCAN_eV": 0.14}], "in_r²SCAN": {"bader_charge_without_and_with_the_hole_e": [-1.71, -1.44], "correction_for_the_hole's_images_already_included_eV": 0.0}}, {"line": "Ta 4f7/2", "atom": "Ta7", "which_is": "surface Ta bonded to 5 N, and to N and Si of the species", "atoms_like_it_with_itself": 1, "bond_lengths_ang": {"N": [2.25, 2.26, 2.38, 2.4, 2.49], "species N": [2.36], "species Si": [2.73]}, "height_over_the_clean_face's_outermost_heavy_atom_ang": -0.4, "binding_energy_eV": {"r²SCAN": 24.0, "RPBE": 23.83, "PBEsol": 23.8}, "shifts": [{"from": "the substrate's own line", "eV": {"r²SCAN": -0.02, "RPBE": -0.08, "PBEsol": -0.09}, "initial-state_part_in_r²SCAN_eV": -0.07, "final-state_part_in_r²SCAN_eV": 0.05}], "in_r²SCAN": {"bader_charge_without_and_with_the_hole_e": [1.71, 1.18], "correction_for_the_hole's_images_already_included_eV": 0.0}}, {"line": "Ta 4f7/2", "atom": "Ta8", "which_is": "surface Ta bonded to H and 4 N, and to Si of the species", "atoms_like_it_with_itself": 1, "bond_lengths_ang": {"H": [1.86], "N": [2.22, 2.26, 2.28, 2.32], "species Si": [2.57]}, "height_over_the_clean_face's_outermost_heavy_atom_ang": -0.6, "binding_energy_eV": {"r²SCAN": 23.25, "RPBE": 23.11, "PBEsol": 23.05}, "shifts": [{"from": "the substrate's own line", "eV": {"r²SCAN": -0.77, "RPBE": -0.81, "PBEsol": -0.84}, "initial-state_part_in_r²SCAN_eV": -1.06, "final-state_part_in_r²SCAN_eV": 0.29}], "in_r²SCAN": {"bader_charge_without_and_with_the_hole_e": [1.49, 0.89], "correction_for_the_hole's_images_already_included_eV": 0.0}}], "agreement_of_the_functionals": {"shifts_whose_sign_they_agree_on": 8, "shifts_whose_sign_they_disagree_on": 0, "other_shifts_within_0.1_eV_of_zero_in_one_or_more": 1, "their_mean_span": "0.12 eV, or 11% of the shifts' mean size"}, "clean_face's_top_atoms'_binding_energies_in_r²SCAN_eV": ["N bonded to 5 Ta, 0.0 Å deep: 397.65", "Ta bonded to 5 N, 0.7 Å deep: 23.85", "N bonded to 5 Ta, 0.6 Å deep: 397.33"], "structure": {"about": "In Å, with z along the outward normal. The atoms with lines are numbered, and the rest of the species and the slab's nearest atoms follow.", "cell_ang": [[12.409, 0.0, 0.0], [0.0, 12.409, 0.0], [0.0, 0.0, 20.0]], "atoms": ["Si1 0.00 0.00 0.00", "N2 1.21 -1.40 0.43", "C3 2.55 -0.84 0.86", "C4 2.50 -0.05 2.17", "Ta5 -1.90 1.05 -1.88", "N6 -1.19 -1.01 -0.72", "Ta7 0.89 -1.76 -1.88", "Ta8 1.01 1.15 -2.07", "H -0.36 0.55 1.33", "H 1.24 1.27 -0.22", "C 3.66 -1.88 0.91", "C 0.79 -2.46 1.42", "C -0.67 -2.42 1.88", "C 1.12 -3.89 0.98", "H 3.58 -2.55 1.77", "H 3.63 -2.55 0.04", "H 4.63 -1.39 0.95", "H 2.81 -0.13 0.08", "H 2.26 -0.67 3.03", "H 1.78 0.76 2.12", "H 3.49 0.38 2.34", "H 1.39 -2.27 2.32", "H -1.35 -2.71 1.08", "H -0.96 -1.44 2.24", "H -0.78 -3.13 2.70", "H 2.11 -3.99 0.54", "H 1.07 -4.56 1.85", "H 0.36 -4.24 0.27", "H -1.89 1.42 -0.14", "Ta -2.09 -1.92 -2.12", "N -0.47 2.79 -1.97", "N 2.67 -0.39 -2.12", "N -0.52 -3.52 -1.95", "N 1.05 1.21 -4.34", "N -3.69 -0.36 -2.06", "N 2.66 2.79 -2.09", "Ta 4.21 -2.02 -2.20", "N 2.54 -3.47 -2.07", "N -3.58 2.72 -2.09", "N 0.88 -2.03 -4.26", "N -2.10 0.98 -4.32", "Ta 0.90 -5.14 -2.19", "N 5.71 -3.48 -1.57", "Ta -0.48 -0.38 -3.97", "Ta 4.29 1.30 -2.19", "N -0.53 5.81 -1.48", "Ta -0.67 2.67 -4.23", "Ta 2.50 -0.53 -4.27", "N 5.66 -0.37 -1.88", "Ta -3.38 2.70 -4.25", "Ta 2.74 2.74 -4.31", "Ta 0.93 4.43 -2.18"]}, "run_times": ["the ground state of a slab in VASP, in PBEsol and then RPBE and then r²SCAN (121 atoms): 2,791 s on 16 vCPUs (AMD EPYC).", "a core hole of a slab in VASP, in PBEsol and then RPBE and then r²SCAN, 8 runs (121 atoms): 1,968 to 4,849 s each on 16 vCPUs (AMD EPYC, Intel Xeon)."]}